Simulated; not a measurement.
{"formula": "SrFe2(SO3)4", "space_group": "P2/m", "property": "altermagnetism and spin splitting", "method": {"name": "r²SCAN+U (U = 2.5 eV on Fe)", "program": "dft", "known_error": "Its classing of a given order agreed with a second analysis for all 137 antiferromagnets in our tests, so it is as sure as the calculated order and structure."}, "notes": ["These values belong to the calculated collinear order, which may well not be the real one, and another order would have others.", "The remaining notes are on the crystal's structure and ground state.", "In our tests on oxides, the gap in r²SCAN with a U missed measured ones by 0.5 eV on average, and was about as often too wide as too narrow.", "r²SCAN+U can choose the wrong magnetic order, or give one to a crystal that really has none."], "structure": {"cell": {"a": 7.029, "b": 5.217, "c": 7.137, "beta": 91.8}, "sites": [["Sr", "1a", 0, 0, 0], ["Fe", "1c", 0, 0, 0.5], ["Fe", "1e", 0.5, 0.5, 0], ["S", "2m", 0.3942, 0, 0.7779], ["S", "2n", 0.2012, 0.5, 0.3702], ["O", "2m", 0.2664, 0, 0.6024], ["O", "2n", 0.3671, 0.5, 0.2411], ["O", "4o", 0.077, 0.2665, 0.3049], ["O", "4o", 0.3193, 0.2274, 0.8967]], "relaxed_in": "r²SCAN+U (U = 2.5 eV on Fe)", "starting_structure": "a calculated one from the Open Quantum Materials Database"}, "values": {"is_altermagnet": false, "largest_spin_moment_within_a_sphere_μB": 4.02}, "ground_state": {"method": "r²SCAN+U", "program": "dft", "energy_above_hull_meV_per_atom": 158, "magnetic_order": "antiferromagnetic"}, "notes_on_the_results": {"notes": ["In the calculated order, spins are opposed in all of the Fe1–Fe1 pairs at 5.22 Å and in all of the Fe2–Fe2 pairs at 5.22 Å. An element's sites are numbered as they come in the structure. The real crystal's pattern can be another.", "It isn't an altermagnet, since a translation takes one spin's atoms to the other's, which makes the two spins' bands the same at every k-point. None of the orders that were searched is one."]}}